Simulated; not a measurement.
{"formula": "SrCa5Br12", "space_group": "C2/m", "property": "orbital make-up of the electronic states", "method": {"name": "r²SCAN+rVV10, with Löwdin's projections of the states", "program": "our DFT code", "known_error": "In our tests on 61 crystals, our DFT code and VASP agreed within 0.05 eV on a centre and 1 point on a share nine times in ten, but another choice of orbitals often changes a share by 10 to 60% of itself, and typically moves a centre by 0.1 eV, or by 0.3 for an early metal's d and 0.7 for a metal's p."}, "notes": ["Our DFT code projects the states on free atoms' orbitals, made orthogonal by Löwdin's method, and our own script averages over energy, so counts and shares are approximate.", "A shell's centre is the mean energy of the middle 80% of its filled states, over all its element's atoms, and its marks are the means around their 10% and 90% points. Its count includes its share of the bonds, so a formally empty shell has one too.", "Energies are from the valence-band top, and states are counted down to −17 eV. A shell may have gaps between its marks, so its centre is a mean and needn't be a level. Weight in a distant band can pull a mark far out, and the centre too.", "The shares of the highest filled and the lowest empty state are means over any states that are degenerate with them. Those within 0.3 eV can differ, since a flatter band nearby can outweigh that state.", "The rest of the states lies in shells that aren't named, such as most elements' outer s, or in no orbital, as between the atoms. Most metals' empty p shells aren't projected on, so their neighbours' counts and shares take in part of that weight.", "The empty d shells of Sr and Ca are projected on for the shares, and not for the counts.", "The d shells of Sr and Ca are wide enough to take in part of the neighbours' states, so their weight in the filled states can be too high.", "These states are calculated without spin–orbit coupling, which would split Br 4p.", "The remaining notes are on the crystal's structure and ground state.", "The gap of a halide in r²SCAN+rVV10 is typically 25 to 35% too narrow, by our tests."], "structure": {"cell": {"a": 7.414, "b": 12.84, "c": 12.674, "beta": 101.24}, "sites": [["Sr", "2a", 0, 0, 0], ["Ca", "2d", 0, 0.5, 0.5], ["Ca", "4g", 0, 0.3333, 0], ["Ca", "4h", 0, 0.1666, 0.5], ["Br", "4i", 0.125, 0, 0.3759], ["Br", "4i", 0.3056, 0, 0.8726], ["Br", "8j", 0.126, 0.3335, 0.3774], ["Br", "8j", 0.2165, 0.174, 0.1275]], "relaxed_in": "r²SCAN+rVV10", "starting_structure": "a calculated one from the Alexandria database"}, "values": {"filled_shells": {"Br 4p": {"electrons_per_atom": 5.7, "centre_eV": -1.3, "lower_mark_eV": -2.2, "upper_mark_eV": -0.6}}, "shares_within_0.3_eV_of_the_valence_band_top_percent": {"Br 4p": 98, "Ca 3d": 1, "the rest": 1}, "shares_within_0.3_eV_of_the_conduction_band_bottom_percent": {"Ca 3d": 74, "Sr 4d": 10, "Br 4p": 5, "the rest": 11}, "shares_of_the_highest_filled_state_percent": {"Br 4p": 99, "the rest": 1}, "shares_of_the_lowest_empty_state_percent": {"Ca 3d": 74, "Sr 4d": 11, "Br 4p": 4, "the rest": 11}}, "ground_state": {"method": "r²SCAN+rVV10", "program": "our DFT code", "energy_above_hull_meV_per_atom": 13, "magnetic_order": "none"}, "run_times": {"this_property": ["Our DFT code, r²SCAN+rVV10 single point with density of states, 2 runs (18 atoms, 48 k-points, 405-point k-mesh for the density of states): 72 to 81 s each on 16 vCPUs (Intel Xeon).", "Of these, the runs added for the analysis of the shells (methods run: r²SCAN+rVV10) used 19 vCPU-minutes.", "Of these, the runs added for the analysis of the band edges (methods run: r²SCAN+rVV10) used 22 vCPU-minutes.", "A calculation may also rest on runs that weren't added for it."]}}